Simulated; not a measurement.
{"formula": "HfCuSi", "space_group": "Pnma", "property": "relaxed structure and formation energy", "method": {"name": "r²SCAN", "program": "dft", "known_error": "On alloys and other crystals with few anions or none in our tests, it missed measured formation enthalpies by 0.05 eV per atom and volumes by 1.5% on average. Its competing phases and elements may have used one too. Put on one zero, their energies agreed within 0.13 meV per atom in nine of ten, but about one magnetic run in fifty ended in another state."}, "notes": ["A learned potential took the relaxation's first steps, and DFT finished it. No distortion of lower symmetry was looked for, except any that an order of spins or orbitals brings, so the crystal may be unstable against one.", "The values with spin–orbit coupling rest on a further run, with no atom moved. All the others leave it out.", "The hull is built from a list of measured and predicted phases of these elements, in the same method. Most of those were relaxed by a learned potential and then loosely by DFT, which in a few left the potential's cell as it was.", "In our tests the cohesive energies of 22 transition metals missed by 0.4 eV per atom on average, and a compound carries its elements' errors in proportion.", "The states at the Fermi level are averaged over about 0.1 eV.", "The formation energy is relative to hcp Hf, fcc Cu and diamond Si."], "values": {"formation_energy_eV_per_atom": -0.64, "energy_above_hull_meV_per_atom": 0, "cohesive_energy_eV_per_atom": 5.61, "band_gap_eV": 0.0, "states_at_fermi_level_per_eV_per_atom": 0.39, "unenhanced_sommerfeld_coefficient_mJ_per_K2_per_mol_of_atoms": 0.91, "density_g_per_cm3": 9.98, "volume_Å3_per_atom": 14.98, "magnetic_order": "none", "formation_energy_with_spin_orbit_eV_per_atom": -0.639, "band_gap_with_spin_orbit_eV": 0.0, "states_at_fermi_level_with_spin_orbit_per_eV_per_atom": 0.39, "dimensions_of_bonding": 3, "is_polar": false, "nearest_neighbours_Å": {"Cu–Si": 2.35, "Hf–Si": 2.74}, "neighbours": {"Hf": "5 Si (1 at 2.74, 2 at 2.76 and 2 at 2.79 Å), 6 Cu at 2.80 to 2.96 Å and 4 Hf (2 at 3.31 and 2 at 3.39 Å) [1 more Si at 3.30 Å]", "Cu": "4 Si (2 at 2.35, 1 at 2.43 and 1 at 2.51 Å) and 6 Hf at 2.80 to 2.96 Å", "Si": "4 Cu (2 at 2.35, 1 at 2.43 and 1 at 2.51 Å) and 5 Hf (1 at 2.74, 2 at 2.76 and 2 at 2.79 Å)"}, "shortest_distances_of_other_pairs_Å": {"Cu–Cu": 3.12, "Si–Si": 3.73}, "lowest_mixture_of_other_formulas": [{"formula": "Hf2CuSi2", "space_group": "C2/m", "share_of_atoms": 0.833, "formation_energy_eV_per_atom": -0.723, "structure_is_from": "Alexandria"}, {"formula": "Cu", "share_of_atoms": 0.167}], "energy_above_that_mixture_meV_per_atom": -37}, "structure": {"cell": {"a": 6.418, "b": 3.881, "c": 7.216}, "sites": [["Hf", "4c", 0.0096, 0.25, 0.1927], ["Cu", "4c", 0.1697, 0.25, 0.5769], ["Si", "4c", 0.2796, 0.25, 0.8987]], "relaxed_in": "r²SCAN", "before_relaxation": {"source": "a calculated one from the Materials Project", "space_group": "Pnma", "cell": {"a": 6.413, "b": 3.87, "c": 7.216}, "sites": [["Hf", "4c", 0.0096, 0.25, 0.192], ["Cu", "4c", 0.1692, 0.25, 0.5778], ["Si", "4c", 0.2798, 0.25, 0.8991]]}}, "notes_on_the_results": {"notes": ["Another structure of this formula, one built by analogy with a form of HfCuGe, in space group I4/mmm, lies 1 meV per atom below the crystal, which counts as a tie, and has nearly the same volume.", "The relaxed crystal is itself among the listed phases, one from the Materials Project, and the Materials Project or the COD lists a sample in its space group.", "No lower state came from starting with parallel spins."]}, "run_times": {"relaxation_and_ground_state": ["r²SCAN single point, 5 runs (12 atoms): from 14 s (200 k-points, light settings) to 43 s (500 k-points) on 4 vCPUs (AMD EPYC), summing to 2.1 min.", "r²SCAN relaxation (12 atoms, 224 k-points, 6 steps): 14 s on 16 vCPUs (AMD EPYC).", "r²SCAN single point with band energies (12 atoms, 240 k-points, bands at 238 k-points): 14 s on 16 vCPUs (AMD EPYC).", "r²SCAN single point with density of states (12 atoms, 108 k-points, 864-point k-mesh for the density of states): 12 s on 16 vCPUs (AMD EPYC).", "r²SCAN+SOC single point with density of states (12 atoms, 108 k-points, 864-point k-mesh for the density of states): 35 s on 16 vCPUs (AMD EPYC).", "Together these used 29 vCPU-minutes."]}}